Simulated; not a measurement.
{"material": "AlN/In₀.₀₆₂₅Al₀.₈₁₂₅Ga₀.₁₂₅N on AlN(10−10)", "family": "junctions of wurtzite nitrides and oxides", "design": {"substrate": "AlN", "face": "10-10", "first": "AlN", "second": "In0.0625Al0.8125Ga0.125N"}, "junction": "AlN/In₀.₀₆₂₅Al₀.₈₁₂₅Ga₀.₁₂₅N on AlN(10−10)", "substrate": "AlN", "face": "10-10", "method": "VASP. Each layer is strained to the substrate's lattice and relaxed in r²SCAN+rVV10. Its band edges are HSE06's, plus the shift that spin–orbit coupling gives the valence edge in r²SCAN. A superlattice of the two, relaxed in r²SCAN, lines them up. An alloy's conduction edge is the centre of its lowest unfolded valley.", "check_against_measurements": {"summary": "Against ten measured wurtzite junctions, all with GaN or ZnO as one side, changes in the barrier for holes were worse than predicting none. That comes from ScAlN on GaN, which missed a second-hand value (Jin et al., 2020, as quoted by Lonergan et al., 2026) by 0.79 eV. Our DFT code gives the same barrier within 0.01, and the cause is unchecked. Scandium was left out of these rules after that was seen. The other nine missed by 0.07 on average, where their measured barriers average only 0.11 and none is over 0.25, so they miss the bar too. Of four barriers for electrons, two came out at about half the measured value, and one at over twice it. Larger barriers are unchecked, and the gaps weren't scored.", "properties": {"barrier for electrons": {"bar": "missed, with only four measured junctions against the six needed, which were 0.18 eV off on barriers that average 0.33", "least_change_taken_as_resolved": "0.35 eV"}, "barrier for holes": {"bar": "missed, with an error in a change of 0.25 eV, or 0.09 without one junction with scandium, where predicting no change has 0.17 and the bar is half of that", "least_change_taken_as_resolved": "0.35 eV"}}, "failed": {"barrier for holes, counting one junction with scandium, which was then left out of the family": "an error in a change of 0.25 eV, against a bar of 0.09 and 0.17 for predicting no change"}}, "limits": "The atoms are at rest and the interfaces abrupt. Each layer is taken as coherent and uniform, whether or not it could be grown so. This method's gaps are mostly too small, by up to about 0.3 eV in cubic III–V compounds, 0.5 in cubic II–VI ones and 0.9 in ZnO, so it can close a narrow gap that is really open. An alloy's small cell can split its top valence bands without any strain, which lifts its valence edge. The small cell also mixes the valleys, so the conduction edge can lie 0.3 eV above the cell's lowest level, and is then uncertain by about 0.1.", "definition": "A barrier is the step in energy that a carrier meets in passing from the first layer into the second, as the mean of the superlattice's two interfaces. For electrons it is the second layer's conduction edge less the first's, and for holes the first layer's valence edge less the second's.", "barriers_eV": {"HSE06": {"electrons": -0.584, "holes": -0.276}, "HSE06 with spin–orbit coupling": {"electrons": -0.584, "holes": -0.275}}, "alignment_as_calculated": "of type I, with both carriers in the second layer, though its smaller barrier is near enough to zero for the method's error to change the type", "first_layer": {"material": "AlN", "cell": "four atoms", "unstrained_a_by_Vegards_law_A": 3.102, "mean_strain_in_plane_percent": 0.0, "strain_along_growth_axis_percent": 0.01, "mean_tensile_stress_in_plane_GPa": 0.0, "mean_bond_lengths_A": {"Al–N": 1.888}, "band_gap_eV": {"HSE06": 5.636, "HSE06 with spin–orbit coupling": 5.635}, "HSE06_valleys_above_conduction_edge_eV": {"Γ": [0.0], "U": [0.67, 0.67, 0.67], "K": [0.71], "M": [1.55, 1.55, 1.55]}, "r2SCAN_splitting_of_top_two_valence_bands_eV": 0.223, "structure_before_relaxing": {"cell_A": [[4.97, 0.0, 0.0], [0.0, 3.102, 0.0], [0.0, -1.551, 2.686]], "symbols": ["Al", "N", "Al", "N"], "positions_A": [[1.242, -0.0, 1.791], [3.106, -0.0, 1.791], [3.728, 1.551, 0.895], [0.621, 1.551, 0.895]]}, "structure_after_relaxing": {"cell_A": [[4.97, 0.0, 0.0], [0.0, 3.102, 0.0], [0.0, -1.551, 2.687]], "symbols": ["Al", "N", "Al", "N"], "positions_A": [[1.226, 0.0, 1.791], [3.123, -0.0, 1.791], [3.711, 1.551, 0.895], [0.638, 1.551, 0.896]]}}, "second_layer": {"material": "In0.0625Al0.8125Ga0.125N", "cell": "one special quasirandom structure of 32 atoms", "unstrained_a_by_Vegards_law_A": 3.139, "mean_strain_in_plane_percent": -1.31, "strain_along_growth_axis_percent": 0.87, "mean_tensile_stress_in_plane_GPa": -5.9, "mean_bond_lengths_A": {"Al–N": 1.885, "Ga–N": 1.936, "In–N": 2.073}, "band_gap_eV": {"HSE06": 4.776, "HSE06 with spin–orbit coupling": 4.777}, "HSE06_valleys_above_conduction_edge_eV": {"Γ": [0.0], "U": [1.21, 1.26, 1.2], "K": [1.47], "M": [1.84, 2.13, 1.86]}, "r2SCAN_splitting_of_top_two_valence_bands_by_strain_and_the_cells_low_symmetry_eV": 0.083, "structure_before_relaxing": {"cell_A": [[9.94, 0.0, 0.0], [0.0, 6.204, 0.0], [0.0, -3.102, 5.48]], "symbols": ["Al", "N", "In", "N", "Al", "N", "Al", "N", "Al", "N", "Al", "N", "Al", "N", "Al", "N", "Al", "N", "Al", "N", "Al", "N", "Al", "N", "Ga", "N", "Al", "N", "Al", "N", "Ga", "N"], "positions_A": [[1.242, -0.0, 1.827], [3.106, -0.0, 1.827], [3.728, 1.551, 0.913], [0.621, 1.551, 0.913], [1.242, -1.551, 4.567], [3.106, -1.551, 4.567], [3.728, -0.0, 3.653], [0.621, -0.0, 3.653], [1.242, 3.102, 1.827], [3.106, 3.102, 1.827], [3.728, 4.653, 0.913], [0.621, 4.653, 0.913], [1.242, 1.551, 4.567], [3.106, 1.551, 4.567], [3.728, 3.102, 3.653], [0.621, 3.102, 3.653], [6.212, -0.0, 1.827], [8.076, -0.0, 1.827], [8.698, 1.551, 0.913], [5.591, 1.551, 0.913], [6.212, -1.551, 4.567], [8.076, -1.551, 4.567], [8.698, -0.0, 3.653], [5.591, -0.0, 3.653], [6.212, 3.102, 1.827], [8.076, 3.102, 1.827], [8.698, 4.653, 0.913], [5.591, 4.653, 0.913], [6.212, 1.551, 4.567], [8.076, 1.551, 4.567], [8.698, 3.102, 3.653], [5.591, 3.102, 3.653]]}, "structure_after_relaxing": {"cell_A": [[9.94, 0.0, 0.0], [0.0, 6.204, 0.0], [0.0, -3.102, 5.484]], "symbols": ["Al", "N", "In", "N", "Al", "N", "Al", "N", "Al", "N", "Al", "N", "Al", "N", "Al", "N", "Al", "N", "Al", "N", "Al", "N", "Al", "N", "Ga", "N", "Al", "N", "Al", "N", "Ga", "N"], "positions_A": [[1.177, -0.015, 1.844], [3.04, -0.119, 1.917], [3.714, 1.546, 0.9], [0.648, 1.549, 0.9], [1.188, -1.542, 4.553], [3.049, -1.543, 4.43], [3.698, -0.006, 3.644], [0.614, 0.016, 3.654], [1.188, 3.118, 1.833], [3.056, 3.222, 1.909], [3.683, 4.659, 0.928], [0.627, 4.656, 0.886], [1.234, 1.544, 4.576], [3.135, 1.547, 4.585], [3.683, 3.111, 3.65], [0.683, 3.088, 3.654], [6.245, -0.019, 1.844], [8.131, -0.015, 1.845], [8.681, 1.541, 0.905], [5.814, 1.515, 0.883], [6.237, -1.547, 4.55], [8.113, -1.52, 4.583], [8.68, 0.008, 3.657], [5.607, -0.004, 3.64], [6.235, 3.126, 1.845], [8.167, 3.109, 1.805], [8.693, 4.657, 0.898], [5.58, 4.694, 0.894], [6.166, 1.548, 4.578], [8.053, 1.513, 4.605], [8.697, 3.086, 3.664], [5.587, 3.108, 3.687]]}}, "superlattice_before_relaxing": {"cell_A": [[9.94, 0.0, 0.0], [0.0, 6.204, 0.0], [0.0, 0.0, 21.715]], "symbols": ["Al", "N", "Al", "N", "Al", "N", "Al", "N", "Al", "N", "Al", "N", "Al", "N", "Al", "N", "Al", "N", "Al", "N", "Al", "N", "Al", "N", "Al", "N", "Al", "N", "Al", "N", "Al", "N", "Al", "N", "Al", "N", "Al", "N", "Al", "N", "Al", "N", "Al", "N", "Al", "N", "Al", "N", "Al", "N", "Al", "N", "Al", "N", "Al", "N", "Al", "N", "Al", "N", "Al", "N", "Al", "N", "Al", "N", "In", "N", "Al", "N", "Al", "N", "Al", "N", "Al", "N", "Al", "N", "Al", "N", "Al", "N", "Al", "N", "Al", "N", "Al", "N", "Ga", "N", "Al", "N", "Al", "N", "Ga", "N", "Al", "N", "In", "N", "Al", "N", "Al", "N", "Al", "N", "Al", "N", "Al", "N", "Al", "N", "Al", "N", "Al", "N", "Al", "N", "Al", "N", "Ga", "N", "Al", "N", "Al", "N", "Ga", "N"], "positions_A": [[1.226, -0.0, 1.791], [3.123, -0.0, 1.791], [3.711, 1.551, 0.895], [0.638, 1.551, 0.896], [1.226, 4.653, 4.478], [3.123, 4.653, 4.478], [3.711, 0.0, 3.582], [0.638, -0.0, 3.582], [1.226, 3.102, 7.165], [3.123, 3.102, 7.164], [3.711, 4.653, 6.269], [0.638, 4.653, 6.269], [1.226, 1.551, 9.851], [3.123, 1.551, 9.851], [3.711, 3.102, 8.955], [0.638, 3.102, 8.956], [1.226, 3.102, 1.791], [3.123, 3.102, 1.791], [3.711, 4.653, 0.895], [0.638, 4.653, 0.896], [1.226, 1.551, 4.478], [3.123, 1.551, 4.478], [3.711, 3.102, 3.582], [0.638, 3.102, 3.582], [1.226, 0.0, 7.165], [3.123, -0.0, 7.164], [3.711, 1.551, 6.269], [0.638, 1.551, 6.269], [1.226, 4.653, 9.851], [3.123, 4.653, 9.851], [3.711, -0.0, 8.955], [0.638, -0.0, 8.956], [6.196, -0.0, 1.791], [8.093, -0.0, 1.791], [8.681, 1.551, 0.895], [5.608, 1.551, 0.896], [6.196, 4.653, 4.478], [8.093, 4.653, 4.478], [8.681, 0.0, 3.582], [5.608, -0.0, 3.582], [6.196, 3.102, 7.165], [8.093, 3.102, 7.164], [8.681, 4.653, 6.269], [5.608, 4.653, 6.269], [6.196, 1.551, 9.851], [8.093, 1.551, 9.851], [8.681, 3.102, 8.955], [5.608, 3.102, 8.956], [6.196, 3.102, 1.791], [8.093, 3.102, 1.791], [8.681, 4.653, 0.895], [5.608, 4.653, 0.896], [6.196, 1.551, 4.478], [8.093, 1.551, 4.478], [8.681, 3.102, 3.582], [5.608, 3.102, 3.582], [6.196, 0.0, 7.165], [8.093, -0.0, 7.164], [8.681, 1.551, 6.269], [5.608, 1.551, 6.269], [6.196, 4.653, 9.851], [8.093, 4.653, 9.851], [8.681, -0.0, 8.955], [5.608, -0.0, 8.956], [1.177, 6.189, 12.59], [3.04, 6.085, 12.664], [3.714, 1.546, 11.646], [0.648, 1.549, 11.647], [1.188, 4.662, 15.299], [3.049, 4.661, 15.177], [3.698, 6.198, 14.391], [0.614, 0.016, 14.401], [1.188, 3.118, 12.58], [3.056, 3.222, 12.656], [3.683, 4.659, 11.674], [0.627, 4.656, 11.633], [1.234, 1.544, 15.323], [3.135, 1.547, 15.332], [3.683, 3.111, 14.397], [0.683, 3.088, 14.401], [6.245, 6.185, 12.59], [8.131, 6.189, 12.592], [8.681, 1.541, 11.652], [5.814, 1.515, 11.63], [6.237, 4.657, 15.297], [8.113, 4.684, 15.33], [8.68, 0.008, 14.404], [5.607, 6.2, 14.386], [6.235, 3.126, 12.592], [8.167, 3.109, 12.552], [8.693, 4.657, 11.645], [5.58, 4.694, 11.641], [6.166, 1.548, 15.325], [8.053, 1.513, 15.351], [8.697, 3.086, 14.411], [5.587, 3.108, 14.434], [1.177, 3.087, 18.075], [3.04, 2.983, 18.148], [3.714, 4.648, 17.131], [0.648, 4.651, 17.131], [1.188, 1.56, 20.784], [3.049, 1.559, 20.661], [3.698, 3.096, 19.875], [0.614, 3.118, 19.885], [1.188, 0.016, 18.064], [3.056, 0.12, 18.14], [3.683, 1.557, 17.159], [0.627, 1.554, 17.117], [1.234, 4.646, 20.807], [3.135, 4.649, 20.816], [3.683, 0.009, 19.881], [0.683, 6.19, 19.885], [6.245, 3.083, 18.075], [8.131, 3.087, 18.076], [8.681, 4.643, 17.136], [5.814, 4.617, 17.114], [6.237, 1.555, 20.781], [8.113, 1.582, 20.814], [8.68, 3.11, 19.888], [5.607, 3.098, 19.871], [6.235, 0.024, 18.076], [8.167, 0.007, 18.036], [8.693, 1.555, 17.129], [5.58, 1.592, 17.125], [6.166, 4.65, 20.809], [8.053, 4.615, 20.836], [8.697, 6.188, 19.895], [5.587, 0.006, 19.918]]}, "superlattice_after_relaxing": {"cell_A": [[9.94, 0.0, 0.0], [0.0, 6.204, 0.0], [0.0, 0.0, 21.715]], "symbols": ["Al", "N", "Al", "N", "Al", "N", "Al", "N", "Al", "N", "Al", "N", "Al", "N", "Al", "N", "Al", "N", "Al", "N", "Al", "N", "Al", "N", "Al", "N", "Al", "N", "Al", "N", "Al", "N", "Al", "N", "Al", "N", "Al", "N", "Al", "N", "Al", "N", "Al", "N", "Al", "N", "Al", "N", "Al", "N", "Al", "N", "Al", "N", "Al", "N", "Al", "N", "Al", "N", "Al", "N", "Al", "N", "Al", "N", "In", "N", "Al", "N", "Al", "N", "Al", "N", "Al", "N", "Al", "N", "Al", "N", "Al", "N", "Al", "N", "Al", "N", "Al", "N", "Ga", "N", "Al", "N", "Al", "N", "Ga", "N", "Al", "N", "In", "N", "Al", "N", "Al", "N", "Al", "N", "Al", "N", "Al", "N", "Al", "N", "Al", "N", "Al", "N", "Al", "N", "Al", "N", "Ga", "N", "Al", "N", "Al", "N", "Ga", "N"], "positions_A": [[1.218, -0.001, 1.771], [3.115, -0.004, 1.779], [3.707, 1.552, 0.904], [0.627, 1.551, 0.875], [1.218, 4.654, 4.461], [3.115, 4.654, 4.451], [3.705, -0.0, 3.566], [0.631, 0.001, 3.565], [1.221, 3.109, 7.156], [3.119, 3.119, 7.126], [3.709, 4.654, 6.23], [0.628, 4.654, 6.252], [1.178, 1.551, 9.827], [3.044, 1.552, 9.644], [3.705, 3.122, 8.91], [0.625, 3.123, 8.949], [1.217, 3.102, 1.774], [3.114, 3.105, 1.783], [3.703, 4.65, 0.88], [0.632, 4.652, 0.868], [1.22, 1.551, 4.466], [3.117, 1.551, 4.461], [3.704, 3.102, 3.568], [0.631, 3.101, 3.568], [1.221, -0.005, 7.154], [3.118, -0.015, 7.123], [3.703, 1.552, 6.252], [0.634, 1.552, 6.263], [1.224, 4.656, 9.868], [3.129, 4.656, 9.87], [3.705, -0.016, 8.906], [0.625, -0.018, 8.946], [6.191, -0.002, 1.772], [8.088, -0.002, 1.773], [8.672, 1.555, 0.883], [5.602, 1.554, 0.883], [6.192, 4.653, 4.464], [8.087, 4.654, 4.467], [8.675, 0.0, 3.568], [5.604, 0.0, 3.567], [6.19, 3.105, 7.161], [8.086, 3.105, 7.165], [8.674, 4.653, 6.259], [5.606, 4.653, 6.257], [6.252, 1.548, 9.833], [8.138, 1.549, 9.849], [8.68, 3.116, 8.957], [5.609, 3.102, 8.965], [6.192, 3.103, 1.779], [8.087, 3.103, 1.785], [8.674, 4.647, 0.879], [5.599, 4.649, 0.876], [6.191, 1.551, 4.468], [8.088, 1.55, 4.472], [8.676, 3.102, 3.574], [5.602, 3.102, 3.571], [6.191, -0.0, 7.155], [8.086, -0.002, 7.161], [8.676, 1.552, 6.266], [5.602, 1.553, 6.262], [6.185, 4.661, 9.869], [8.081, 4.657, 9.876], [8.681, -0.012, 8.95], [5.607, 0.004, 8.953], [1.187, 6.19, 12.611], [3.051, 6.093, 12.676], [3.709, 1.546, 11.621], [0.662, 1.549, 11.665], [1.2, 4.661, 15.315], [3.062, 4.66, 15.203], [3.706, 6.199, 14.409], [0.623, 0.014, 14.418], [1.2, 3.119, 12.597], [3.069, 3.216, 12.664], [3.692, 4.661, 11.692], [0.633, 4.657, 11.662], [1.241, 1.544, 15.335], [3.141, 1.547, 15.351], [3.692, 3.109, 14.412], [0.693, 3.089, 14.416], [6.248, 6.188, 12.61], [8.136, 6.193, 12.61], [8.69, 1.538, 11.664], [5.813, 1.511, 11.644], [6.24, 4.657, 15.312], [8.118, 4.684, 15.342], [8.688, 0.008, 14.418], [5.613, 6.201, 14.403], [6.237, 3.123, 12.604], [8.172, 3.109, 12.557], [8.699, 4.664, 11.663], [5.59, 4.698, 11.662], [6.174, 1.548, 15.336], [8.061, 1.515, 15.357], [8.705, 3.088, 14.419], [5.595, 3.107, 14.446], [1.181, 3.079, 18.085], [3.042, 2.963, 18.188], [3.709, 4.645, 17.176], [0.66, 4.65, 17.147], [1.233, 1.559, 20.803], [3.122, 1.557, 20.85], [3.703, 3.076, 19.92], [0.622, 3.099, 19.892], [1.194, 0.021, 18.076], [3.06, 0.134, 18.181], [3.692, 1.555, 17.178], [0.632, 1.552, 17.124], [1.233, 4.643, 20.791], [3.128, 4.645, 20.798], [3.688, 0.023, 19.929], [0.695, 6.206, 19.895], [6.249, 3.081, 18.078], [8.137, 3.085, 18.076], [8.689, 4.643, 17.147], [5.811, 4.617, 17.125], [6.179, 1.559, 20.801], [8.065, 1.587, 20.817], [8.679, 3.097, 19.888], [5.604, 3.099, 19.862], [6.239, 0.023, 18.086], [8.174, 0.008, 18.041], [8.698, 1.554, 17.134], [5.587, 1.589, 17.133], [6.177, 4.643, 20.792], [8.065, 4.614, 20.811], [8.698, 6.205, 19.904], [5.588, 0.001, 19.922]]}, "run_times": ["r²SCAN+rVV10 relaxation of a strained layer in VASP, 2 runs (4 to 32 atoms): 80 to 1,195 s each on 16 vCPUs (AMD EPYC).", "r²SCAN and HSE06 levels of a strained layer in VASP, 2 runs (4 to 32 atoms): 66 to 1,240 s each on 16 vCPUs (AMD EPYC, Intel Xeon).", "r²SCAN levels of a strained layer, without and with spin–orbit coupling, in VASP, 2 runs (4 to 32 atoms): 36 to 549 s each on 16 vCPUs (AMD EPYC).", "r²SCAN relaxation of the superlattice in VASP (128 atoms): 899 s on 60 vCPUs (Intel Xeon)."]}